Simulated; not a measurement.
{"series": "on β-Si₃N₄(0001) with 6.0 NH₂ and 6.0 NH per nm²: first a precursor of Zr binds at N–H and loses NMe₂ as HNMe₂; and in this step N₂H₄ replaces the grafted group's NMe₂ with NHNH₂, releasing HNMe₂", "what_changes": "the rest of the precursor", "about": "These values are gathered from the members' own records, and the series may have further members that aren't given here. A pair of members is compared in the methods that have both. The methods disagree on it if two put it in opposite orders, each by more than any stated margin, and it's otherwise too close to tell if one is within that margin. Signs are counted likewise. A percentage is null where the mean size is within the margin. Agreement between methods doesn't show that they're right.", "quantities": [{"quantity": "the barrier from the lowest earlier minimum on the surface to the saddle, in eV", "methods_and_checks": ["Plane-wave PAW DFT on slabs in VASP 6.6.1, with no zero-point terms. A learned potential proposed the structures, r²SCAN+rVV10 converged them, and any other method is a single point on those. This sort of step missed our check against measurements. Against 4 measured apparent activation energies, of silanes with silica's OH and of water with Al–CH₃, with zero-point terms added, r²SCAN+rVV10 was off by 0.27 eV on average (31% of their mean size), and too low in 2. On the same structures the error was 0.26 eV (30%) in HSE06-D3(BJ), 0.28 eV (33%) in rev-vdW-DF2, 0.48 eV (56%) in RPBE. Of 5 differences over 0.3 eV between those cases, r²SCAN+rVV10 had the right sign in 3, and was off by 0.45 eV (55%) on average. One reference was measured in supercritical CO₂, and one is our slope through two measured rates. No barrier of a metal precursor, or on a nitride, was checked. As a rough test of energies, one molecule's ligand exchanges in r²SCAN+rVV10 released this share of a whole cycle's measured heat, which includes the film's condensation: 72% for Al₂O₃. These checks, and any counts of repeated searches, are from calculations in our DFT code, another code. On our DFT code's structures for 81 cases, VASP's barriers and energies differed from that code's by a mean 0.016 eV in r²SCAN+rVV10 (1.4% of their mean size), by 0.009 eV or less in HSE06-D3(BJ) and RPBE (under 1%), and by 0.031 eV in rev-vdW-DF2 (3%). In the 38 quickest of 64 cases that were repeated whole, r²SCAN+rVV10's values differed by a median 0.013 eV (1%). But three of those searches ended with another path or site, and had values up to fourfold, or 1.5 eV, apart. RPBE has no dispersion term, so can put a state that dispersion binds, as it does a large adsorbed molecule, far too high. The methods' agreement is therefore also counted without it. A value “on a cluster” is a hybrid's on the slab, corrected to the named method on a cluster that is cut from it, and so isn't independent of that hybrid's."], "members": [{"member": "Zr(NMe₂)₄", "r²SCAN+rVV10": 1.02, "HSE06-D3(BJ)": 1.14, "rev-vdW-DF2": 1.0, "RPBE": 1.34, "ωB97M-V on a cluster": 1.21}, {"member": "ZrCp(NMe₂)₃", "r²SCAN+rVV10": 0.82, "HSE06-D3(BJ)": 0.93, "rev-vdW-DF2": 0.81, "RPBE": 1.04, "ωB97M-V on a cluster": 0.94}], "agreement": {"margin": 0.03, "all methods but RPBE and ωB97M-V on a cluster": {"on_each_member's_sign": {"agree": 2, "disagree": 0}, "on_each_pair's_order": {"agree": 1, "disagree": 0}}, "all methods": {"on_each_member's_sign": {"agree": 2, "disagree": 0}, "on_each_pair's_order": {"agree": 1, "disagree": 0}}, "HSE06-D3(BJ) against r²SCAN+rVV10": {"on_each_member's_sign": {"agree": 2, "disagree": 0}, "on_each_pair's_order": {"agree": 1, "disagree": 0}, "mean_difference": 0.115, "mean_absolute_difference_as_percent_of_the_mean_size": 12.5, "mean_absolute_difference_in_changes_between_members_as_percent_of_their_mean_size": 5.0}, "rev-vdW-DF2 against r²SCAN+rVV10": {"on_each_member's_sign": {"agree": 2, "disagree": 0}, "on_each_pair's_order": {"agree": 1, "disagree": 0}, "mean_difference": -0.015, "mean_absolute_difference_as_percent_of_the_mean_size": 1.6, "mean_absolute_difference_in_changes_between_members_as_percent_of_their_mean_size": 5.0}, "RPBE against r²SCAN+rVV10": {"on_each_member's_sign": {"agree": 2, "disagree": 0}, "on_each_pair's_order": {"agree": 1, "disagree": 0}, "mean_difference": 0.27, "mean_absolute_difference_as_percent_of_the_mean_size": 29.3, "mean_absolute_difference_in_changes_between_members_as_percent_of_their_mean_size": 50.0}, "ωB97M-V on a cluster against r²SCAN+rVV10": {"on_each_member's_sign": {"agree": 2, "disagree": 0}, "on_each_pair's_order": {"agree": 1, "disagree": 0}, "mean_difference": 0.155, "mean_absolute_difference_as_percent_of_the_mean_size": 16.8, "mean_absolute_difference_in_changes_between_members_as_percent_of_their_mean_size": 35.0}}}, {"quantity": "the largest rise on the whole way from the reactants to the products, any desorption included, in eV", "methods_and_checks": ["Plane-wave PAW DFT on slabs in VASP 6.6.1, with no zero-point terms. A learned potential proposed the structures, r²SCAN+rVV10 converged them, and any other method is a single point on those. This sort of step missed our check against measurements. Against 4 measured apparent activation energies, of silanes with silica's OH and of water with Al–CH₃, with zero-point terms added, r²SCAN+rVV10 was off by 0.27 eV on average (31% of their mean size), and too low in 2. On the same structures the error was 0.26 eV (30%) in HSE06-D3(BJ), 0.28 eV (33%) in rev-vdW-DF2, 0.48 eV (56%) in RPBE. Of 5 differences over 0.3 eV between those cases, r²SCAN+rVV10 had the right sign in 3, and was off by 0.45 eV (55%) on average. One reference was measured in supercritical CO₂, and one is our slope through two measured rates. No barrier of a metal precursor, or on a nitride, was checked. As a rough test of energies, one molecule's ligand exchanges in r²SCAN+rVV10 released this share of a whole cycle's measured heat, which includes the film's condensation: 72% for Al₂O₃. These checks, and any counts of repeated searches, are from calculations in our DFT code, another code. On our DFT code's structures for 81 cases, VASP's barriers and energies differed from that code's by a mean 0.016 eV in r²SCAN+rVV10 (1.4% of their mean size), by 0.009 eV or less in HSE06-D3(BJ) and RPBE (under 1%), and by 0.031 eV in rev-vdW-DF2 (3%). In the 38 quickest of 64 cases that were repeated whole, r²SCAN+rVV10's values differed by a median 0.013 eV (1%). But three of those searches ended with another path or site, and had values up to fourfold, or 1.5 eV, apart. RPBE has no dispersion term, so can put a state that dispersion binds, as it does a large adsorbed molecule, far too high. The methods' agreement is therefore also counted without it. A value “on a cluster” is a hybrid's on the slab, corrected to the named method on a cluster that is cut from it, and so isn't independent of that hybrid's."], "members": [{"member": "Zr(NMe₂)₄", "r²SCAN+rVV10": 1.02, "HSE06-D3(BJ)": 1.14, "rev-vdW-DF2": 1.0, "RPBE": 1.34, "ωB97M-V on a cluster": 1.21}, {"member": "ZrCp(NMe₂)₃", "r²SCAN+rVV10": 0.82, "HSE06-D3(BJ)": 0.93, "rev-vdW-DF2": 0.81, "RPBE": 1.1, "ωB97M-V on a cluster": 0.94}], "agreement": {"margin": 0.03, "all methods but RPBE and ωB97M-V on a cluster": {"on_each_member's_sign": {"agree": 2, "disagree": 0}, "on_each_pair's_order": {"agree": 1, "disagree": 0}}, "all methods": {"on_each_member's_sign": {"agree": 2, "disagree": 0}, "on_each_pair's_order": {"agree": 1, "disagree": 0}}, "HSE06-D3(BJ) against r²SCAN+rVV10": {"on_each_member's_sign": {"agree": 2, "disagree": 0}, "on_each_pair's_order": {"agree": 1, "disagree": 0}, "mean_difference": 0.115, "mean_absolute_difference_as_percent_of_the_mean_size": 12.5, "mean_absolute_difference_in_changes_between_members_as_percent_of_their_mean_size": 5.0}, "rev-vdW-DF2 against r²SCAN+rVV10": {"on_each_member's_sign": {"agree": 2, "disagree": 0}, "on_each_pair's_order": {"agree": 1, "disagree": 0}, "mean_difference": -0.015, "mean_absolute_difference_as_percent_of_the_mean_size": 1.6, "mean_absolute_difference_in_changes_between_members_as_percent_of_their_mean_size": 5.0}, "RPBE against r²SCAN+rVV10": {"on_each_member's_sign": {"agree": 2, "disagree": 0}, "on_each_pair's_order": {"agree": 1, "disagree": 0}, "mean_difference": 0.3, "mean_absolute_difference_as_percent_of_the_mean_size": 32.6, "mean_absolute_difference_in_changes_between_members_as_percent_of_their_mean_size": 20.0}, "ωB97M-V on a cluster against r²SCAN+rVV10": {"on_each_member's_sign": {"agree": 2, "disagree": 0}, "on_each_pair's_order": {"agree": 1, "disagree": 0}, "mean_difference": 0.155, "mean_absolute_difference_as_percent_of_the_mean_size": 16.8, "mean_absolute_difference_in_changes_between_members_as_percent_of_their_mean_size": 35.0}}}, {"quantity": "the saddle's energy from the gas, in eV", "methods_and_checks": ["Plane-wave PAW DFT on slabs in VASP 6.6.1, with no zero-point terms. A learned potential proposed the structures, r²SCAN+rVV10 converged them, and any other method is a single point on those. This sort of step missed our check against measurements. Against 4 measured apparent activation energies, of silanes with silica's OH and of water with Al–CH₃, with zero-point terms added, r²SCAN+rVV10 was off by 0.27 eV on average (31% of their mean size), and too low in 2. On the same structures the error was 0.26 eV (30%) in HSE06-D3(BJ), 0.28 eV (33%) in rev-vdW-DF2, 0.48 eV (56%) in RPBE. Of 5 differences over 0.3 eV between those cases, r²SCAN+rVV10 had the right sign in 3, and was off by 0.45 eV (55%) on average. One reference was measured in supercritical CO₂, and one is our slope through two measured rates. No barrier of a metal precursor, or on a nitride, was checked. As a rough test of energies, one molecule's ligand exchanges in r²SCAN+rVV10 released this share of a whole cycle's measured heat, which includes the film's condensation: 72% for Al₂O₃. These checks, and any counts of repeated searches, are from calculations in our DFT code, another code. On our DFT code's structures for 81 cases, VASP's barriers and energies differed from that code's by a mean 0.016 eV in r²SCAN+rVV10 (1.4% of their mean size), by 0.009 eV or less in HSE06-D3(BJ) and RPBE (under 1%), and by 0.031 eV in rev-vdW-DF2 (3%). In the 38 quickest of 64 cases that were repeated whole, r²SCAN+rVV10's values differed by a median 0.013 eV (1%). But three of those searches ended with another path or site, and had values up to fourfold, or 1.5 eV, apart. RPBE has no dispersion term, so can put a state that dispersion binds, as it does a large adsorbed molecule, far too high. The methods' agreement is therefore also counted without it. A value “on a cluster” is a hybrid's on the slab, corrected to the named method on a cluster that is cut from it, and so isn't independent of that hybrid's."], "members": [{"member": "Zr(NMe₂)₄", "r²SCAN+rVV10": 0.1, "HSE06-D3(BJ)": 0.28, "rev-vdW-DF2": 0.18, "RPBE": 1.06, "ωB97M-V on a cluster": 0.35}, {"member": "ZrCp(NMe₂)₃", "r²SCAN+rVV10": 0.28, "HSE06-D3(BJ)": 0.43, "rev-vdW-DF2": 0.34, "RPBE": 1.1, "ωB97M-V on a cluster": 0.44}], "agreement": {"margin": 0.03, "all methods but RPBE and ωB97M-V on a cluster": {"on_each_member's_sign": {"agree": 2, "disagree": 0}, "on_each_pair's_order": {"agree": 1, "disagree": 0}}, "all methods": {"on_each_member's_sign": {"agree": 2, "disagree": 0}, "on_each_pair's_order": {"agree": 1, "disagree": 0}}, "HSE06-D3(BJ) against r²SCAN+rVV10": {"on_each_member's_sign": {"agree": 2, "disagree": 0}, "on_each_pair's_order": {"agree": 1, "disagree": 0}, "mean_difference": 0.165, "mean_absolute_difference_as_percent_of_the_mean_size": 86.8, "mean_absolute_difference_in_changes_between_members_as_percent_of_their_mean_size": 16.7}, "rev-vdW-DF2 against r²SCAN+rVV10": {"on_each_member's_sign": {"agree": 2, "disagree": 0}, "on_each_pair's_order": {"agree": 1, "disagree": 0}, "mean_difference": 0.07, "mean_absolute_difference_as_percent_of_the_mean_size": 36.8, "mean_absolute_difference_in_changes_between_members_as_percent_of_their_mean_size": 11.1}, "RPBE against r²SCAN+rVV10": {"on_each_member's_sign": {"agree": 2, "disagree": 0}, "on_each_pair's_order": {"agree": 1, "disagree": 0}, "mean_difference": 0.89, "mean_absolute_difference_as_percent_of_the_mean_size": 468.4, "mean_absolute_difference_in_changes_between_members_as_percent_of_their_mean_size": 77.8}, "ωB97M-V on a cluster against r²SCAN+rVV10": {"on_each_member's_sign": {"agree": 2, "disagree": 0}, "on_each_pair's_order": {"agree": 1, "disagree": 0}, "mean_difference": 0.205, "mean_absolute_difference_as_percent_of_the_mean_size": 107.9, "mean_absolute_difference_in_changes_between_members_as_percent_of_their_mean_size": 50.0}}}, {"quantity": "the adsorption energy, in eV", "methods_and_checks": ["Plane-wave PAW DFT on slabs in VASP 6.6.1, with no zero-point terms. A learned potential proposed the structures, r²SCAN+rVV10 converged them, and any other method is a single point on those. This sort of step missed our check against measurements. Against 4 measured apparent activation energies, of silanes with silica's OH and of water with Al–CH₃, with zero-point terms added, r²SCAN+rVV10 was off by 0.27 eV on average (31% of their mean size), and too low in 2. On the same structures the error was 0.26 eV (30%) in HSE06-D3(BJ), 0.28 eV (33%) in rev-vdW-DF2, 0.48 eV (56%) in RPBE. Of 5 differences over 0.3 eV between those cases, r²SCAN+rVV10 had the right sign in 3, and was off by 0.45 eV (55%) on average. One reference was measured in supercritical CO₂, and one is our slope through two measured rates. No barrier of a metal precursor, or on a nitride, was checked. As a rough test of energies, one molecule's ligand exchanges in r²SCAN+rVV10 released this share of a whole cycle's measured heat, which includes the film's condensation: 72% for Al₂O₃. These checks, and any counts of repeated searches, are from calculations in our DFT code, another code. On our DFT code's structures for 81 cases, VASP's barriers and energies differed from that code's by a mean 0.016 eV in r²SCAN+rVV10 (1.4% of their mean size), by 0.009 eV or less in HSE06-D3(BJ) and RPBE (under 1%), and by 0.031 eV in rev-vdW-DF2 (3%). In the 38 quickest of 64 cases that were repeated whole, r²SCAN+rVV10's values differed by a median 0.013 eV (1%). But three of those searches ended with another path or site, and had values up to fourfold, or 1.5 eV, apart. RPBE has no dispersion term, so can put a state that dispersion binds, as it does a large adsorbed molecule, far too high. The methods' agreement is therefore also counted without it. A value “on a cluster” is a hybrid's on the slab, corrected to the named method on a cluster that is cut from it, and so isn't independent of that hybrid's."], "members": [{"member": "Zr(NMe₂)₄", "note": "In its adsorbed state a bond of the surface's own has already changed.", "r²SCAN+rVV10": -0.91, "HSE06-D3(BJ)": -0.86, "rev-vdW-DF2": -0.82, "RPBE": -0.28, "ωB97M-V on a cluster": -0.86}, {"member": "ZrCp(NMe₂)₃", "r²SCAN+rVV10": -0.54, "HSE06-D3(BJ)": -0.5, "rev-vdW-DF2": -0.47, "RPBE": 0.05, "ωB97M-V on a cluster": -0.49}], "agreement": {"margin": 0.03, "all methods but RPBE and ωB97M-V on a cluster": {"on_each_member's_sign": {"agree": 2, "disagree": 0}, "on_each_pair's_order": {"agree": 1, "disagree": 0}}, "all methods": {"on_each_member's_sign": {"agree": 1, "disagree": 1}, "on_each_pair's_order": {"agree": 1, "disagree": 0}}, "HSE06-D3(BJ) against r²SCAN+rVV10": {"on_each_member's_sign": {"agree": 2, "disagree": 0}, "on_each_pair's_order": {"agree": 1, "disagree": 0}, "mean_difference": 0.045, "mean_absolute_difference_as_percent_of_the_mean_size": 6.2, "mean_absolute_difference_in_changes_between_members_as_percent_of_their_mean_size": 2.7}, "rev-vdW-DF2 against r²SCAN+rVV10": {"on_each_member's_sign": {"agree": 2, "disagree": 0}, "on_each_pair's_order": {"agree": 1, "disagree": 0}, "mean_difference": 0.08, "mean_absolute_difference_as_percent_of_the_mean_size": 11.0, "mean_absolute_difference_in_changes_between_members_as_percent_of_their_mean_size": 5.4}, "RPBE against r²SCAN+rVV10": {"on_each_member's_sign": {"agree": 1, "disagree": 1}, "on_each_pair's_order": {"agree": 1, "disagree": 0}, "mean_difference": 0.61, "mean_absolute_difference_as_percent_of_the_mean_size": 84.1, "mean_absolute_difference_in_changes_between_members_as_percent_of_their_mean_size": 10.8}, "ωB97M-V on a cluster against r²SCAN+rVV10": {"on_each_member's_sign": {"agree": 2, "disagree": 0}, "on_each_pair's_order": {"agree": 1, "disagree": 0}, "mean_difference": 0.05, "mean_absolute_difference_as_percent_of_the_mean_size": 6.9, "mean_absolute_difference_in_changes_between_members_as_percent_of_their_mean_size": 0.0}}}, {"quantity": "the reaction energy, in eV", "methods_and_checks": ["Plane-wave PAW DFT on slabs in VASP 6.6.1, with no zero-point terms. A learned potential proposed the structures, r²SCAN+rVV10 converged them, and any other method is a single point on those. This sort of step missed our check against measurements. Against 4 measured apparent activation energies, of silanes with silica's OH and of water with Al–CH₃, with zero-point terms added, r²SCAN+rVV10 was off by 0.27 eV on average (31% of their mean size), and too low in 2. On the same structures the error was 0.26 eV (30%) in HSE06-D3(BJ), 0.28 eV (33%) in rev-vdW-DF2, 0.48 eV (56%) in RPBE. Of 5 differences over 0.3 eV between those cases, r²SCAN+rVV10 had the right sign in 3, and was off by 0.45 eV (55%) on average. One reference was measured in supercritical CO₂, and one is our slope through two measured rates. No barrier of a metal precursor, or on a nitride, was checked. As a rough test of energies, one molecule's ligand exchanges in r²SCAN+rVV10 released this share of a whole cycle's measured heat, which includes the film's condensation: 72% for Al₂O₃. These checks, and any counts of repeated searches, are from calculations in our DFT code, another code. On our DFT code's structures for 81 cases, VASP's barriers and energies differed from that code's by a mean 0.016 eV in r²SCAN+rVV10 (1.4% of their mean size), by 0.009 eV or less in HSE06-D3(BJ) and RPBE (under 1%), and by 0.031 eV in rev-vdW-DF2 (3%). In the 38 quickest of 64 cases that were repeated whole, r²SCAN+rVV10's values differed by a median 0.013 eV (1%). But three of those searches ended with another path or site, and had values up to fourfold, or 1.5 eV, apart. RPBE has no dispersion term, so can put a state that dispersion binds, as it does a large adsorbed molecule, far too high. The methods' agreement is therefore also counted without it. A value “on a cluster” is a hybrid's on the slab, corrected to the named method on a cluster that is cut from it, and so isn't independent of that hybrid's."], "members": [{"member": "Zr(NMe₂)₄", "r²SCAN+rVV10": -0.37, "HSE06-D3(BJ)": -0.34, "rev-vdW-DF2": -0.35, "RPBE": -0.41}, {"member": "ZrCp(NMe₂)₃", "r²SCAN+rVV10": -0.5, "HSE06-D3(BJ)": -0.45, "rev-vdW-DF2": -0.48, "RPBE": -0.57}], "agreement": {"margin": 0.03, "all methods but RPBE": {"on_each_member's_sign": {"agree": 2, "disagree": 0}, "on_each_pair's_order": {"agree": 1, "disagree": 0}}, "all methods": {"on_each_member's_sign": {"agree": 2, "disagree": 0}, "on_each_pair's_order": {"agree": 1, "disagree": 0}}, "HSE06-D3(BJ) against r²SCAN+rVV10": {"on_each_member's_sign": {"agree": 2, "disagree": 0}, "on_each_pair's_order": {"agree": 1, "disagree": 0}, "mean_difference": 0.04, "mean_absolute_difference_as_percent_of_the_mean_size": 9.2, "mean_absolute_difference_in_changes_between_members_as_percent_of_their_mean_size": 15.4}, "rev-vdW-DF2 against r²SCAN+rVV10": {"on_each_member's_sign": {"agree": 2, "disagree": 0}, "on_each_pair's_order": {"agree": 1, "disagree": 0}, "mean_difference": 0.02, "mean_absolute_difference_as_percent_of_the_mean_size": 4.6, "mean_absolute_difference_in_changes_between_members_as_percent_of_their_mean_size": 0.0}, "RPBE against r²SCAN+rVV10": {"on_each_member's_sign": {"agree": 2, "disagree": 0}, "on_each_pair's_order": {"agree": 1, "disagree": 0}, "mean_difference": -0.055, "mean_absolute_difference_as_percent_of_the_mean_size": 12.6, "mean_absolute_difference_in_changes_between_members_as_percent_of_their_mean_size": 23.1}}}]}